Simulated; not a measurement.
{"material": "amorphous Si₂₅Ge₂₂Te₅₃", "family": "infrared chalcogenide glasses", "design": {"base": "Te", "second": "Ge", "second_percent": 22, "third": "Si", "third_percent": 25, "fourth": null, "fourth_percent": 0}, "nominal_atomic_percent": {"Ge": 22.0, "Si": 25.0, "Te": 53.0}, "method": "A learned potential (a NEP) cooled 6 melts of about 100 atoms (starting temperature 1200 K) at 0.7 K/ps, under 0.3 GPa, and another, PET-MAD, annealed them. r²SCAN+rVV10 then relaxed each glass's atoms and volume at 0 K. The melts were cooled under a load, which was chosen to bring six trial glasses near their measured densities. So fast a quench leaves more disorder than a real glass has, and the composition may really crystallise or unmix. The cells were relaxed in r²SCAN+rVV10 at one k-point, without spin, first by VASP and then more tightly by our DFT code, which moved a cell's atoms by up to 0.44 Å. The density, the neighbours, the spectrum and HSE06's levels are our DFT code's, of the cells as it left them. The moduli, the formation energy and any dielectric constant are VASP's, of the cells as VASP had left them. A cell counts as relaxed if no force is over 0.15 eV/Å. A learned potential proposes how the ions follow a strain or a field, and directions in which it slides are pinned. That can leave one cell's modulus a fifth too high. The moduli are Voigt's averages, an upper bound. Neighbours are counted within 0.4 Å of the sum of their covalent radii but not across four-membered rings, and their means are over the atoms. The mean bond length averages each kind of bond's median. The formation energy is from the elements' crystals and molecules, whose runs had their own cutoff and k-meshes, with no correction. The electrons' responses are plain r²SCAN's. The spectrum is our DFT code's, of independent electrons on a 2×2×2 mesh, with the empty bands raised by HSE06's shift. Tauc's line is fitted where α is 100,000 to 400,000 per cm. The index is at 1550 nm, from that spectrum alone. The index leaves out the defects' absorption, below the Tauc gap or under 0.25 eV in r²SCAN. From that cut up to the foot of the range of Tauc's fit, or to 0.2 eV above the cut if that is higher, ε₂ is capped by a curve of Tauc's form, (1 − cut/E)², which is scaled to meet the spectrum there, so that ε₂ falls to zero with no step. That shape is a choice. The index's standard error holds the cut and the cap still. A nearly gapless cell's index can be a fifth from the others'. In plain r²SCAN the mean gap of the cells is 0.51 eV at Γ, but 0.36 eV on the spectrum's mesh, so a gap at Γ can overstate a cell's band gap.", "check_against_measurements": {"summary": "Against measurements on chalcogenide films and glasses, this method's mean error, and its root-mean-square error in a change, were: density 3% low and 4% (32 cases, and 1 with no value); Young's modulus 14% low and 20% (32 cases); index 7% high and 11% (18 cases); dielectric constant κ 4% high and 24% (8 cases, and 2 with no value); Tauc gap 22% low and 29% (27 cases). Over amorphous materials of all sorts, they were 1% high and 2% for 50 bond lengths, and 1% high and 13% for 53 coordination numbers. Between like materials the Tauc gap did no better than predicting no change. There were too few cases to judge dielectric constant κ. No formation energy or thermal conductivity was compared. The check didn't have the cap on the spectrum, or our DFT code's relaxation, spectra and levels, so the errors with those are untested.", "properties": {"density": {"bar": "met", "least_change_taken_as_resolved": "10%"}, "Young's modulus": {"bar": "missed, with an error in a change of 20%, against a bar of 13% and 44% for predicting no change", "least_change_taken_as_resolved": "22%"}, "refractive index": {"bar": "missed, with an error in a change of 11%, against a bar of 3.5% and 22% for predicting no change", "least_change_taken_as_resolved": "13%"}, "mean bond length": {"bar": "missed, with an error in a change of 2.7% among films, against a bar of 2% and 22% for predicting no change", "least_change_taken_as_resolved": "4%"}, "mean coordination number": {"bar": "missed, with an error in a change of 13% (15% among films), against a bar of 10% and 69% for predicting no change", "least_change_taken_as_resolved": "17%"}}, "failed": {"Tauc gap, between like materials": "an error in a change of 29%, against a bar of 9% and 24% for predicting no change"}}, "density_g_per_cm3": {"mean": 4.731, "standard_error": 0.031, "cells": 6}, "youngs_modulus_gpa": null, "refractive_index": {"mean": 3.502, "standard_error": 0.056, "cells": 6}, "static_dielectric_constant": {"mean": 14.491, "standard_error": 0.107, "cells": 2}, "tauc_gap_ev": {"mean": 0.869, "standard_error": 0.071, "cells": 6}, "mean_coordination": {"mean": 2.93, "standard_error": 0.009, "cells": 6}, "mean_bond_length_angstrom": {"mean": 2.566, "standard_error": 0.005, "cells": 6}, "formation_energy_ev_per_atom": {"mean": 0.053, "standard_error": 0.002, "cells": 6}, "reuss_lower_bound_on_youngs_modulus_gpa": null, "neighbours": {"Ge": {"Ge": {"number": 0.636, "median_distance_angstrom": 2.534}, "Si": {"number": 0.492, "median_distance_angstrom": 2.419}, "Te": {"number": 2.402, "median_distance_angstrom": 2.685}}, "Si": {"Ge": {"number": 0.433, "median_distance_angstrom": 2.419}, "Si": {"number": 1.2, "median_distance_angstrom": 2.355}, "Te": {"number": 2.367, "median_distance_angstrom": 2.537}}, "Te": {"Ge": {"number": 0.997, "median_distance_angstrom": 2.685}, "Si": {"number": 1.116, "median_distance_angstrom": 2.537}, "Te": {"number": 0.063, "median_distance_angstrom": 2.819}}}, "spectrum": {"note": "Near and below the gap it includes the defect states that so fast a quench leaves. There one cell's transition can dominate, and so coarse a mesh can exaggerate it. Points that those lowest transitions dominate are left out.", "photon_energy_ev": [0.9, 1.4, 1.9, 2.4, 2.9, 3.4, 3.9], "epsilon_2": [2.338, 4.047, 6.71, 9.198, 10.57, 12.043, 12.747]}, "each_cells_hse06_gap_between_levels_at_gamma_ev": [1.085, 1.036, 0.378, 0.949, 0.621, 0.409], "hse06_shift_of_the_spectrum_ev": 0.324, "each_cells_refractive_index": [3.328, 3.436, 3.576, 3.376, 3.629, 3.656], "notes_on_the_results": {"why_null": "Values of youngs_modulus_gpa and reuss_lower_bound_on_youngs_modulus_gpa that aren't known to be sound are left out.", "remarks": ["Cell 2 gave no response to a field. The electrons didn't reach self-consistency.", "Cell 3 gave no response to a field. As VASP had left it, its gap in r²SCAN is under 0.25 eV, which is too narrow for a finite field.", "HSE06's highest filled and lowest empty levels at Γ may be a defect's.", "HSE06's shift is how much further apart it puts the six levels on each side of the gap, on average, than r²SCAN does.", "Tauc's line is fitted to the cells' mean r²SCAN spectrum of independent electrons, raised by HSE06's shift, where α is 100,000 to 400,000 cm⁻¹.", "The cells that have a spectrum have a mean density of 4.731 g/cm³.", "The index depends on the place and the shape of its cut. With a linear ramp from 0.2 eV below the cut to 0.2 eV above it, in place of the cap, it would be 3.657."]}, "run_times": ["melt and quench on a learned NEP in LAMMPS, and an anneal on PET-MAD-S 1.6, 6 runs (100 atoms): 758 to 1,034 s each on 4 vCPUs (AMD EPYC).", "r²SCAN+rVV10 relaxation in our DFT code, 6 runs (100 atoms): 42 to 134 s each on 8 vCPUs (AMD EPYC).", "r²SCAN optical spectrum and HSE06 levels in our DFT code, 6 runs (100 atoms): 97 to 173 s each on 16 vCPUs (AMD EPYC, Intel Xeon)."]}